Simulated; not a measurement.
{"formula": "CoCrO4", "space_group": "Cmcm", "property": "surface energy and band edges", "of": {"face": "(1 1 2)", "termination": "O, with O at 0.13 Å, O at 0.26 Å and CrO at 0.46 Å beneath it as cut"}, "method": {"name": "r²SCAN+U (U = 2.3 eV on Co and 1 eV on Cr) on a slab, with HSE06 for the band edges that are marked so", "program": "dft", "known_error": "Magnets with a gap are untested, and on ten faces of other crystals ionisation energies were on average 0.8 eV too low in r²SCAN and 0.4 eV off in HSE06, and up to 1.7 and 1.1 too low. No slab in those tests had a U."}, "notes": ["The slab was started in the crystal's magnetic order, and no other was tried at the face.", "The moments are sizes, for each element's outermost atoms, however deep those lie. Each is within a sphere whose radius is about 0.4 of its atom's shortest bond, so a change in that bond at the face changes the value by that alone.", "The cut breaks 7.3 Co–O (2.09 Å) and 3.6 Cr–O (1.61 Å) bonds per nm², for the two new faces together.", "The slab is bare and stoichiometric. A learned potential (PET-OMat) chose its cut and starting positions, from which r²SCAN+U relaxed it, with its middle held. A reconstruction may have been missed.", "The remaining notes are on the crystal's structure and ground state.", "In our tests on oxides, the gap in r²SCAN with a U missed measured ones by 0.5 eV on average, and was about as often too wide as too narrow.", "r²SCAN+U can choose the wrong magnetic order, or give one to a crystal that really has none."], "caution": "Some of these results are doubtful; see the notes after them.", "structure": {"cell": {"a": 5.504, "b": 8.242, "c": 6.291}, "sites": [["Co", "4a", 0, 0, 0], ["Cr", "4c", 0, 0.359, 0.25], ["O", "8f", 0, 0.2455, 0.0418], ["O", "8g", 0.2527, 0.4753, 0.25]], "relaxed_in": "r²SCAN+U (U = 2.3 eV on Co and 1 eV on Cr)", "starting_structure": "a measured one from the Crystallography Open Database", "slab": {"atoms": 72, "thickness_A": 15.6, "surface_cell": {"a": 4.95, "b": 11.17, "gamma": 84.1}}}, "values": {"surface_energy_J_per_m2": 0.57, "ionisation_energy_eV": 7.6, "electron_affinity_eV": 5.83, "ionisation_energy_hse06_eV": 8.13, "electron_affinity_hse06_eV": 5.52, "gap_at_face_eV": 1.77, "tensile_surface_stress_averaged_over_directions_N_per_m": 0.6, "outer_atoms_move_out_from_slab_middle_A": {"O": 0.36}, "moment_within_spheres_of_topmost_atoms_μB": {"Co": 2.5}, "their_moment_within_spheres_in_the_crystal_μB": {"Co": 2.58}}, "ground_state": {"method": "r²SCAN+U", "program": "dft", "energy_above_hull_meV_per_atom": 0, "magnetic_order": "antiferromagnetic"}, "notes_on_the_results": {"notes": ["Relaxing forms new Cr–O bonds of 1.67 Å in place of severed ones.", "It moves O atoms by up to 1.6 Å, so the values are of a face that has rearranged, and may no longer end as it was cut.", "The surface energy isn't converged with thickness, or else the two slabs' spins or orbitals are in different states: a thinner slab gives 0.5 J/m².", "In HSE06 the crystal and the slab may have their open shells in different states, so its band edges are less sure.", "The surface stress isn't converged with thickness: a thinner slab gives 0.4 N/m.", "In the slab's middle, the orbitals that have a U started from the crystal's own filling. Near its faces they went on from a thinner slab's, which had started from that too. The free atoms were slightly shaken. Some or all of the outer Co ions ended in another filling than the crystal's. The outer ions' other fillings weren't searched, and one may lie lower.", "Another cut of this face gives 0.54 J/m²."]}, "run_times": {"this_property": ["The learned potential PET-OMat, first guess at the structure, which DFT may not use (24 atoms): 9 s on 4 vCPUs (AMD EPYC).", "The learned potential PET-OMat, screening and relaxations of candidate slabs, 4 runs: from 2.1 min (at most 96 atoms, 1 face) to 8.2 min (at most 200 atoms, 5 faces) on 16 vCPUs (AMD EPYC), summing to 18 min.", "r²SCAN+U relaxation in a fixed cell, 11 runs (spin-polarised): from 45 s (24 atoms, 40 k-points, 6 steps) to 12 min (168 atoms, 4 k-points, cell with vacuum, 6 steps) on 16 vCPUs (AMD EPYC), summing to 42 min.", "r²SCAN+U single point, 15 runs (spin-polarised): from 14 s (24 atoms, 40 k-points) to 4.2 min (168 atoms, 4 k-points, cell with vacuum) on 16 vCPUs (AMD EPYC), summing to 21 min.", "r²SCAN+U single point with band energies, 4 runs (spin-polarised, cell with vacuum): from 3.5 min (72 atoms, 10 k-points, bands at 22 k-points) to 11 min (168 atoms, 4 k-points, bands at 14 k-points) on 16 vCPUs (AMD EPYC), summing to 23 min.", "r²SCAN+U single point with band energies (24 atoms, 30 k-points, bands at 1 k-point, spin-polarised): 24 s on 4 vCPUs (AMD EPYC).", "HSE06 single point with band energies (24 atoms, 30 k-points, bands at 2 k-points, spin-polarised): 2.9 min on 16 vCPUs (AMD EPYC).", "HSE06 single point, with its SCF unconverged (120 atoms, 4 k-points, spin-polarised, cell with vacuum): 70 min on 32 vCPUs (Intel Xeon).", "HSE06 single point, with its SCF unconverged (48 atoms, 6 k-points, spin-polarised, cell with vacuum): 8.8 min on 16 vCPUs (AMD EPYC).", "HSE06 single point, out of memory (120 atoms, 4 k-points, spin-polarised, cell with vacuum): 96 s on 16 vCPUs (AMD EPYC).", "HSE06 single point, 3 runs (48 atoms, 6 k-points, spin-polarised, cell with vacuum): 90 min to 5.2 h each on 16 vCPUs (AMD EPYC), summing to 11 h.", "Together these used 240 vCPU-hours.", "These runs were for 4 cuts of its faces together."]}}